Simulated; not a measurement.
{"formula": "CaTiO3", "space_group": "Cmcm", "property": "a calculation that gave no result", "of": {"calculation": "band gap's change with temperature"}, "method": {"name": "the non-adiabatic theory of Allen, Heine and Cardona, with r²SCAN's electrons and harmonic phonons from displaced atoms in a supercell", "program": "VASP 6.6.1, and our DFT code for the ground state and the response to a field"}, "notes": ["The remaining notes are on the crystal's structure and ground state.", "A real form can lie above another if it is made at high pressure or temperature. DFT can also misrank two forms, as r²SCAN puts rutile above anatase, and hcp Co above bcc.", "The gap in r²SCAN is typically 20 to 30% too narrow, by our tests."], "structure": {"cell": {"a": 7.599, "b": 7.675, "c": 7.668}, "sites": [["Ca", "4c", 0, 0.0097, 0.25], ["Ca", "4c", 0, 0.5148, 0.25], ["Ti", "8d", 0.25, 0.25, 0], ["O", "8e", 0.2052, 0, 0], ["O", "8f", 0, 0.2919, 0.0438], ["O", "8g", 0.2048, 0.745, 0.25]], "relaxed_in": "r²SCAN", "starting_structure": "a calculated one from the Materials Project"}, "ground_state": {"method": "r²SCAN", "program": "our DFT code", "energy_above_hull_meV_per_atom": 12, "magnetic_order": "none"}, "notes_on_the_results": {"notes": ["In r²SCAN it has an imaginary phonon, of 3i meV, away from Γ, so there are no harmonic vibrations to average over. So soft a mode depends on the functional and the meshes, and needn't mean that the crystal distorts. That phonon's wave vector is (0, 1, 0), in the reciprocal axes of the cell that is given.", "The remaining notes are on the crystal's structure and ground state.", "The crystal lies 12 meV per atom above another structure of this formula, a measured one (COD 1567488) in space group Pnma."]}, "run_times": {"this_calculation": ["Our DFT code, r²SCAN single point (20 atoms, 72 k-points): 12 s on 4 vCPUs (AMD EPYC).", "Our DFT code, r²SCAN DFPT permittivity and Born charges with their ground state (20 atoms, 72 k-points, further k-points of its own for the field's response): 18 s on 16 vCPUs (AMD EPYC).", "The learned potential PET-OMAD, relaxation, and quasi-harmonic phonons in supercells (20-atom unit cell): 2.9 min on 4 vCPUs (Intel Xeon).", "The learned potential PET-MAD, relaxation, and quasi-harmonic phonons in supercells (20-atom unit cell): 4.5 min on 4 vCPUs (Intel Xeon)."]}}